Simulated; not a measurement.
{"title": "A matched pair for the selective deposition of Mo: MoCl₅, with BuSH as the inhibitor, on Ru(0001) and on SiO₂", "precursor": "MoCl₅ [molybdenum pentachloride]", "inhibitor": "BuSH [butanethiol]", "co-reactant": "H₂ [hydrogen]", "series": ["Selective deposition: MoCl₅ [molybdenum pentachloride], after BuSH [butanethiol], on two surfaces. The first is each member in turn, and the second is amorphous SiO₂ with 4.1 OH per nm²", "Selective deposition: each precursor, after BuSH [butanethiol], on two surfaces. The first is bare Ru(0001), and the second is amorphous SiO₂ with 4.1 OH per nm²", "Selective deposition: MoCl₅ [molybdenum pentachloride], after each inhibitor, on two surfaces. The first is bare Ru(0001), and the second is amorphous SiO₂ with 4.1 OH per nm²"], "method": "Plane-wave PAW DFT, on periodic slabs. Learned potentials quenched any glass and proposed the poses and paths, and r²SCAN+rVV10 refined the lowest, so it gives the structures, bond lengths and charges. The other functionals' energies are single points on those structures, with hybrids only where the slab has a gap. A lower pose or path may exist, and only a few sorts of first reaction were searched. On a layer those were up to three sorts at what is left of the surface, and one attack on the inhibitor.", "known_errors": "Such calculations failed our test of whether they predict a measured selectivity. A kinetic rule, which we fixed beforehand, turned their energies into a call of growth on one surface, on the other, or with no selectivity. It was right for 22 of 50 published cases (44%), where always saying “no selectivity” is right for 25. Of the 25 selective cases it got 6 and had 3 backwards, and it called 9 of the other 25 selective. Where all the functionals agreed it was right for 19 of 38. On 24 further cases it got 11, as does that same guess. This tests the slabs, the energies and that rule together, and says nothing of any one energy's accuracy. The simpler comparisons of rates that are given here weren't tested themselves, and neither they nor the methods' agreement should be read as a forecast of whether or where a film grows. Each surface is one small, ideal patch, which is taken to stay as it is. A rate is that of the most reactive site that was found, however scarce, so a face with few such sites can seem as reactive as one with many. Steps, grain boundaries, dirt, later reactions, the precursor's decomposition in the gas and the growth of nuclei are left out, so a ratio of first steps' rates isn't a film's selectivity. This method's transition states missed our check against measurements: r²SCAN+rVV10 put 18 of 19, mostly of small molecules on silicon and metals, lower against the gas than experiments do, and was off by 0.38 eV on average (76% of their mean size, or 3.7 decades in a rate at 250 °C), and rev-vdW-DF2 by 0.30 eV (59%). A second check judged r²SCAN+rVV10's mean errors by pass marks that we fixed beforehand. Its measurements are mostly of small molecules, and its desorptions mostly of weakly bound ones, near 200 K. The 55 free-energy barriers to desorption from metals were 22% off, mostly too high, which passes, but is no better than guessing one value for all (rev-vdW-DF2 was 30% off, mostly too low, and misses). Without Au and Ag r²SCAN+rVV10's error is 32%, which would miss. The 31 on bare oxides and graphite were 18% off, which passes (rev-vdW-DF2 was 29% off, and misses). The 20 prefactors of desorption were 1.5 decades off, mostly too high, which only just passes, but is no better than guessing one value for all. The 16 free-energy barriers to a first reaction on metals were 26% off, mostly too low, which misses (rev-vdW-DF2 was 26% off, mostly too low, and misses). The 14 free-energy barriers to a layer's decomposition on metals were 51% off, mostly too high, which misses, and is no better than guessing one value for all (rev-vdW-DF2 was 50% off, and misses). The worst was four times too high, in a perfect layer that left its fragments no free site, and 3 more layers gave no value. The 10 chances that a precursor reacts at a collision were 4.2 decades off, too high in 8, which misses, and is no better than guessing one value for all (rev-vdW-DF2 was 4.0 decades off, too high in 8, and misses). About half of those references are our estimates from the dose that saturates a face, whereas the calculation is for its best site. The 12 chances that H₂ or CH₄ reacts at a collision with a metal were 1.6 decades off, too high in 12, which passes (rev-vdW-DF2 was 1.0 decades off, too high in 10, and passes). The 43 full layers' densities were 27% off, which misses. On metals the outcome was right for 42 of 43 molecules that react on heating, and 18 of 27 that leave whole, which misses. Another 5 of its slowest cases hadn't ended. No rate was checked for a precursor of Mo, Ru or Hf, on a native oxide, or for any precursor on a layer. The SiO₂ slab isn't in its lowest form. The values here count from the slab as it was prepared, unless they say otherwise.", "definitions": "Energies are electronic ones, in eV, with no zero-point term. A binding energy, a top and a reaction energy count from the surface and the molecule apart, and are negative where they lie lower. A reaction's top is its highest saddle, or what stands in for one, and its products may lie higher still. Its barrier is that top above the whole molecule's bound state, as it's given. No barrier was searched between that state and the gas or a path's start, so the desorption barrier is taken as the binding's size. A reaction's values are those of the site where its path was followed, and its product may lie lower at another. A table of the fastest reaction's rates takes each method's own fastest at each temperature. But on a layer each reaction's way in from the gas was followed too, and gives the top where it's the harder step. A layer's loss counts from the intact layer, with any co-reactant apart. It's that of one of the better-held molecules, so a weaker one may go sooner, and the last ones later. A method that has no value for it is given r²SCAN+rVV10's in the fates. Those and the uptakes are a freshly dosed layer's, before any co-reactant. A star marks what is bound to the surface, and ·H a molecule or ligand that has taken up a hydrogen.", "rates": {"about": "Rates are by transition-state theory, from each named method's energies on r²SCAN+rVV10's structures, with a value for each temperature. The spread is the range of the methods' logarithms. rev-vdW-DF2 and optB88-vdW are close kin, so their agreement shows little. Gases are ideal, with their translation, rigid rotation, symmetry number and spin. Calculated vibrations are r²SCAN+rVV10's harmonic ones, of the whole molecule and of the surface's light atoms that it engages. A small imaginary one counts as real, and any under 50 cm⁻¹ is raised to that. Vibrations from the clean face are r²SCAN+rVV10's harmonic ones for the same sort of state without the inhibitor, so they leave out any entropy that crowding takes. Estimated vibrations come from a rule of ours, which turns a gas's rigid motions into soft vibrations and is fitted to calculated ones, so their prefactors are only typical ones. On 919 calculated states, most of them outside that fit, it misses the free energy's thermal part by 12% on average (about 13-fold in a rate at 280 °C), and by far more with bulky ligands, so it's shifted to match a like calculated state where there is one. Every site is taken to cover 0.2 nm², to match the calculated one, to ignore its neighbours and to trap each molecule that strikes it while it's empty. Desorption follows from that by detailed balance. “At once” marks a constant over kT/h, about 10¹³ s⁻¹, where this theory fails and no spread is given. A reaction's rate is how fast an unreacted site is converted for good, if that were its only reaction. A product can fall back until its by-product leaves, or until a further step uses it up, which is assumed to take a second. Only the time that a site spends unreacted is counted, so a rate can exceed that step's. A layer's group that leaves as a molecule counts as lost only once it's in the gas. An H atom that splits off an arriving molecule on a metal is assumed not to return. The rate includes the wait for a molecule, so it can't exceed the collisions, and methods that all reach that limit may still differ on the barrier. Tunnelling, other conformers and a weakly bound molecule's free gliding are left out, so the spread isn't the whole error. These are single steps on an ideal face, and not rates of growth.", "celsius": [250, 400, 550], "pressures_Pa": {"precursor": 10, "inhibitor": 100, "co-reactant": 100}}, "surfaces": {"Ru(0001)": {"is": "bare Ru(0001)", "work_function_eV": {"r²SCAN+rVV10": 5.15}}, "SiO₂": {"is": "amorphous SiO₂ with 4.1 OH per nm²", "note": "This is one patch of 1.5 nm² of one glass, whose sites differ from each other and from other patches'. It has strained small rings, and hollows about 5 Å deep.", "slab's_band_edges_from_the_vacuum_eV": {"r²SCAN+rVV10": {"highest_filled": -8.15, "lowest_empty": -1.93}, "HSE06-D3(BJ)": {"highest_filled": -9.09, "lowest_empty": -1.75}}}}, "precursor_on_the_clean_surfaces": {"Ru(0001)": {"cell": "1.01 nm², 64 atoms before the gas, 3×3 k-points and 510 eV", "whole_molecule": {"held_by": "3 bonds between its Mo and the face's Ru and 6 bonds between its Cl and the face's Ru", "shortest_distances_Å": {"its Mo to the face's Ru": 2.47, "its Cl to the face's Ru": 2.39}, "its_most_stretched_bond": "Mo–Cl, by 16%", "bader_charge_of_the_bound_molecule_e": -1.02, "binding_energy_eV": {"r²SCAN+rVV10": -5.96, "rev-vdW-DF2": -5.23, "optB88-vdW": -5.1, "spread": "0.86 eV (14%)"}, "vibrations": "calculated", "desorption": {"log10_prefactor_per_second_at_400_C": 18.1, "log10_rate_constant_per_second": {"r²SCAN+rVV10": [-37.9, -25.4, -17.5], "rev-vdW-DF2": [-30.9, -19.9, -13.0], "optB88-vdW": [-29.7, -19.0, -12.2], "spread": [8.2, 6.4, 5.3]}}}, "fastest_reaction_by_r²SCAN+rVV10_at_400_C": {"equation": "MoCl₅ → MoCl₄* + Cl*", "doubts": ["Some of these results are doubtful; see the notes after them."], "sort": "scission of its Mo–Cl bond", "lengths_at_its_top_Å": {"Mo–Cl, parting": 3.09}, "bader_charge_of_the_gas's_atoms_at_its_end_e": -1.36, "reaction_energy_eV": {"r²SCAN+rVV10": -6.77, "rev-vdW-DF2": -5.88, "optB88-vdW": -5.75, "spread": "1.02 eV (15%)"}, "vibrations": "calculated", "log10_prefactor_per_second_at_400_C": 12.7, "notes_on_the_results": {"doubts": ["Its reaction energy is that of a lower form of the product, to which no way was calculated."]}}}, "SiO₂": {"cell": "1.45 nm², 101 atoms before the gas, 1×1 k-points and 540 eV", "whole_molecule": {"held_by": "1 bond between its Mo and the face's O and 1 hydrogen bond between its Cl and the face's H", "shortest_distances_Å": {"its Mo to the face's O": 2.28, "its Cl to the face's H": 2.11}, "bader_charge_of_the_bound_molecule_e": -0.04, "binding_energy_eV": {"r²SCAN+rVV10": -1.08, "rev-vdW-DF2": -0.9, "optB88-vdW": -1.18, "HSE06-D3(BJ)": -1.15, "spread": "0.28 eV (26%)"}, "vibrations": "calculated", "desorption": {"log10_prefactor_per_second_at_400_C": 17.6, "log10_rate_constant_per_second": {"r²SCAN+rVV10": [8.3, 10.4, 11.7], "rev-vdW-DF2": [10.0, 11.7, 12.8], "optB88-vdW": [7.4, 9.7, 11.1], "HSE06-D3(BJ)": [7.6, 9.9, 11.3], "spread": [2.6, 2.0, 1.7]}}}, "fastest_reaction_by_r²SCAN+rVV10_at_400_C": {"equation": "O–H* + MoCl₅ → O–MoCl₄* + HCl", "doubts": ["Some of these results are doubtful; see the notes after them."], "sort": "exchange of its Cl with the face's O–H", "lengths_at_its_top_Å": {"O–H, parting": 1.83, "H–Cl, forming": 1.31, "Mo–O, forming": 1.96}, "reaction_energy_with_the_by_product_in_the_gas_eV": {"r²SCAN+rVV10": -0.2, "rev-vdW-DF2": -0.15, "optB88-vdW": -0.4, "HSE06-D3(BJ)": -0.35, "spread": "0.25 eV (125%)"}, "the_same_with_the_product_settled_to_a_lower_form_which_the_rates_do_not_use_eV": {"r²SCAN+rVV10": -0.67, "rev-vdW-DF2": -0.5, "optB88-vdW": -0.65, "HSE06-D3(BJ)": -0.72, "spread": "0.22 eV (33%)"}, "desorption_barrier_of_the_by_product_eV": {"r²SCAN+rVV10": 0.34, "rev-vdW-DF2": 0.31, "optB88-vdW": 0.4, "HSE06-D3(BJ)": 0.37, "spread": "0.09 eV (26%)"}, "vibrations": "calculated", "log10_prefactor_per_second_at_400_C": 13.3, "notes_on_the_results": {"doubts": ["Another proposed path, which might be lower, came to nothing in DFT."]}}, "other_reactions": [{"equation": "MoCl₅ → MoCl₄* + Cl*", "no_result": "DFT followed it, but its top, its product or its rate was unsound, so its values are left out. As calculated it wasn't clearly faster than those that are given, though it might be."}]}}, "inhibitor_on_the_clean_surfaces": {"Ru(0001)": {"cell": "1.01 nm², 64 atoms before the gas, 3×3 k-points and 510 eV", "whole_molecule": {"held_by": "2 bonds between its S and the face's Ru", "shortest_distances_Å": {"its S to the face's Ru": 2.3}, "bader_charge_of_the_bound_molecule_e": -0.01, "binding_energy_eV": {"r²SCAN+rVV10": -2.08, "rev-vdW-DF2": -1.77, "optB88-vdW": -1.71, "spread": "0.37 eV (18%)"}, "vibrations": "calculated", "desorption": {"log10_prefactor_per_second_at_400_C": 18.0, "log10_rate_constant_per_second": {"r²SCAN+rVV10": [-1.2, 3.1, 5.8], "rev-vdW-DF2": [1.8, 5.5, 7.7], "optB88-vdW": [2.4, 5.9, 8.1], "spread": [3.6, 2.8, 2.3]}}}, "fastest_reaction_by_r²SCAN+rVV10_at_400_C": {"equation": "BuSH → SBu* + H*, by S–H scission", "sort": "scission of its S–H bond", "lengths_at_its_top_Å": {"S–H, parting": 1.4}, "bader_charge_of_the_gas's_atoms_at_its_end_e": -0.54, "vibrations": "calculated", "log10_prefactor_per_second_at_400_C": 12.3}, "other_reactions": [{"equation": "BuSH → C₄H₉S* + H*, by C–H scission", "doubts": ["Some of these results are doubtful; see the notes after them."], "notes_on_the_results": {"doubts": ["Its reaction energy is that of a lower form of the product, to which no way was calculated."]}}]}, "SiO₂": {"cell": "1.45 nm², 101 atoms before the gas, 1×1 k-points and 540 eV", "whole_molecule": {"held_by": "2 hydrogen bonds between its S and the face's H", "shortest_distances_Å": {"its S to the face's H": 2.17}, "bader_charge_of_the_bound_molecule_e": 0.09, "binding_energy_eV": {"r²SCAN+rVV10": -0.94, "rev-vdW-DF2": -0.9, "optB88-vdW": -1.14, "HSE06-D3(BJ)": -1.03, "ωB97M-V": -0.94, "spread": "0.24 eV (26%)"}, "vibrations": "calculated", "desorption": {"log10_prefactor_per_second_at_400_C": 17.2, "log10_rate_constant_per_second": {"r²SCAN+rVV10": [9.5, 11.2, 12.3], "rev-vdW-DF2": [9.9, 11.6, 12.6], "optB88-vdW": [7.5, 9.7, 11.1], "HSE06-D3(BJ)": [8.6, 10.6, 11.8], "ωB97M-V": [9.5, 11.3, 12.3], "spread": [2.4, 1.9, 1.5]}}}, "fastest_reaction_by_r²SCAN+rVV10_at_400_C": {"equation": "OH* + BuSH → SBu* + H₂O", "sort": "condensation of its S–H with the face's O–H group", "lengths_at_its_top_Å": {"S–H, parting": 1.68, "Si–O, parting": 1.74, "H–O, forming": 1.16, "Si–S, forming": 2.47}, "desorption_barrier_of_the_by_product_eV": {"r²SCAN+rVV10": 0.2, "rev-vdW-DF2": 0.06, "optB88-vdW": 0.13, "HSE06-D3(BJ)": 0.06, "ωB97M-V": 0.17, "spread": "0.14 eV (70%)"}, "vibrations": "calculated", "log10_prefactor_per_second_at_400_C": 11.9}, "other_reactions": [{"equation": "BuSH → SBu* + H*, by S–H scission, opening one of the face's Si–O bonds", "notes_on_the_results": {"doubts": ["At 400 °C its product mostly falls back.", "A path with a saddle 0.12 eV lower was passed over, for its poorer product or its other stages."]}}]}}, "inhibitor_layers": {"Ru(0001)": {"form": "a layer of C₄H₉S from BuSH, held by S–Ru bonds (BuSH → C₄H₉S* + ½ H₂)", "molecules_in_the_cell": 9, "molecules_per_nm2": 5.7, "height_Å": 7.7, "bonds_to_the_face": {"S–Ru": {"for_each_molecule": 2.8, "mean_Å": 2.37}}, "share_of_the_face_hidden_from_above": 0.99, "widest_opening_from_above_Å": 0.2, "widest_opening_with_one_missing_Å": 2.3, "energy_of_adding_the_first_eV": {"r²SCAN+rVV10": -2.93, "rev-vdW-DF2": -2.64, "optB88-vdW": -2.6, "spread": "0.33 eV (11%)"}, "loss_by_heat": {"equation": "C₄H₉S* → C₄H₉* + S*", "doubts": ["Some of these results are doubtful; see the notes after them."], "reaction_energy_eV": {"r²SCAN+rVV10": 0.16, "rev-vdW-DF2": 0.11, "optB88-vdW": 0.09, "spread": "0.07 eV (44%)"}, "vibrations": "calculated and estimated", "log10_rate_of_crossing_its_top_per_molecule_per_second": {"r²SCAN+rVV10": [6.3, 7.8, 8.8], "rev-vdW-DF2": [6.8, 8.2, 9.1], "optB88-vdW": [6.5, 8.0, 8.9], "spread": [0.5, 0.4, 0.3]}, "notes_on_the_results": {"doubts": ["By r²SCAN+rVV10 at 400 °C its product mostly falls back, so its rate of crossing is an upper limit on its decomposing by this path.", "In C₄H₉S* → C₄H₉* + S* nothing was followed to the gas. Its products were reached by no joined path, and may still lie far above their lowest places. So the molecule may decompose nearly as fast as it crosses that top.", "Its reaction energy is that of a lower form of the product, to which no way was calculated.", "The layer is crowded, in that its weakest molecule gains 1.0 eV less than a lone one in r²SCAN+rVV10. Any one molecule's loss can relieve that, so a fast loss may only thin the layer.", "Some states of C₄H₉S* → C₄H₈ + SH* were found at another of the layer's molecules than its first path, so the atoms that are listed for those may be a bystander's."]}}, "loss_by_H₂": {"equation": "C₄H₉S* + H₂ → BuSH + H*", "doubts": ["Some of these results are doubtful; see the notes after them."], "reaction_energy_with_the_by_product_in_the_gas_eV": {"r²SCAN+rVV10": 1.57, "rev-vdW-DF2": 1.49, "optB88-vdW": 1.74, "spread": "0.25 eV (16%)"}, "vibrations": "calculated", "log10_rate_per_molecule_per_second": {"r²SCAN+rVV10": [-5.2, -2.0, -0.3], "rev-vdW-DF2": [-4.5, -1.7, -0.4], "optB88-vdW": [-6.9, -3.3, -1.1], "spread": [2.4, 1.6, 0.8]}, "notes_on_the_results": {"doubts": ["Another proposed path, which might be lower, came to nothing in DFT.", "A stretch of its way has no located saddle, and a higher one may lie there.", "Its saddle is very loose, or another motion's.", "This is of H₂'s binding. No bound state of the whole molecule was found.", "The layer is crowded, in that its weakest molecule gains 1.0 eV less than a lone one in r²SCAN+rVV10. Any one molecule's loss can relieve that, so a fast loss may only thin the layer."]}}}, "SiO₂": {"form": "a layer of C₄H₉S from BuSH, held by S–Si bonds, in place of some of the face's OH (BuSH + OH* → C₄H₉S* + H₂O)", "molecules_in_the_cell": 5, "molecules_per_nm2": 3.4, "height_Å": 3.5, "bonds_to_the_face": {"S–Si": {"for_each_molecule": 1.0, "mean_Å": 2.11}}, "share_of_the_face_hidden_from_above": 0.94, "widest_opening_from_above_Å": 1.6, "widest_opening_with_one_missing_Å": 2.4, "face's_protons_left_in_the_cell": {"O–H": 1}, "energy_of_adding_the_first_eV": {"r²SCAN+rVV10": 0.24, "rev-vdW-DF2": 0.19, "optB88-vdW": 0.06, "HSE06-D3(BJ)": 0.06, "ωB97M-V": 0.2, "spread": "0.18 eV (75%)"}, "notes_on_the_results": {"doubts": ["By r²SCAN+rVV10 this form wouldn't be taken up in 100 s at 100 Pa and then stay for a second, between 100 and 300 °C, so the layer may not form.", "At 200 °C, with the inhibitor at 100 Pa and what it gives off at 0.1 Pa, this layer's free energy is about 1.7 eV a cell above that of the clean face, by r²SCAN+rVV10 and a lone molecule's thermal terms. So it would fill only with more of the inhibitor, or less of that gas."]}}}, "precursor_on_a_full_layer": {"Ru(0001)": {"note": "These take the layer as given, though r²SCAN+rVV10 doesn't show it to stay at 250 or 400 or 550 °C.", "doubts": ["Some of these results are doubtful; see the notes after them."], "whole_molecule": {"held_by": "the charge that it has traded with the surface, with no bond or hydrogen bond, going by distances", "shortest_distances_Å": {"its Cl to an inhibitor's H": 2.72}, "height_of_its_Mo_above_the_undisturbed_layer's_highest_heavy_atom_Å": 2.6, "bader_charge_of_the_bound_molecule_e": -0.69, "binding_energy_eV": {"r²SCAN+rVV10": -1.62, "rev-vdW-DF2": -1.33, "optB88-vdW": -1.54, "spread": "0.29 eV (18%)"}, "vibrations": "estimated", "desorption": {"log10_prefactor_per_second_at_400_C": 16.8, "log10_rate_constant_per_second": {"r²SCAN+rVV10": [2.7, 5.8, 7.8], "rev-vdW-DF2": [5.4, 8.0, 9.6], "optB88-vdW": [3.4, 6.4, 8.3], "spread": [2.7, 2.2, 1.8]}}}, "notes_on_the_results": {"doubts": ["The bound precursor is partly or wholly an ion, with no bond to the face or the layer. Such ions repel, so this binding holds only for about one to a cell, and doesn't show that they would fill the sites. No hybrid checked that transfer of charge, which semilocal functionals tend to overstate."]}}, "SiO₂": "It wasn't calculated, since this layer isn't shown to stay at any of these temperatures, by any of the methods."}, "precursor_on_a_layer_with_one_molecule_missing": {"Ru(0001)": {"note": "These take the layer as given, though r²SCAN+rVV10 doesn't show it to stay at 250 or 400 or 550 °C.", "doubts": ["Some of these results are doubtful; see the notes after them."], "not_searched": ["The products of scission of its Mo–Cl bond didn't keep their bonds as DFT relaxed them."], "whole_molecule": {"held_by": "the charge that it has traded with the surface, with no bond or hydrogen bond, going by distances", "shortest_distances_Å": {"its Cl to an inhibitor's H": 2.55}, "height_of_its_Mo_above_the_undisturbed_layer's_highest_heavy_atom_Å": 0.3, "bader_charge_of_the_bound_molecule_e": -0.87, "binding_energy_eV": {"r²SCAN+rVV10": -2.11, "rev-vdW-DF2": -1.66, "optB88-vdW": -1.95, "spread": "0.45 eV (21%)"}, "vibrations": "estimated", "desorption": {"log10_prefactor_per_second_at_400_C": 16.8, "log10_rate_constant_per_second": {"r²SCAN+rVV10": [-2.1, 2.1, 4.8], "rev-vdW-DF2": [2.2, 5.5, 7.6], "optB88-vdW": [-0.5, 3.4, 5.8], "spread": [4.3, 3.4, 2.8]}}}, "notes_on_the_results": {"doubts": ["The whole precursor binds more strongly once it has entered between the inhibitors, which is listed as a reaction.", "The bound precursor is partly or wholly an ion, with no bond to the face or the layer. Such ions repel, so this binding holds only for about one to a cell, and doesn't show that they would fill the sites. No hybrid checked that transfer of charge, which semilocal functionals tend to overstate."]}}, "SiO₂": "It wasn't calculated, since this layer isn't shown to stay at any of these temperatures, by any of the methods."}, "comparison": {"about": "These are calculated steps on ideal slabs, and no forecast of whether or where a film grows, even where the methods agree. A rule that we built on such steps called 22 of 50 published cases of selective deposition rightly (44%), where always saying “no selectivity” gets 25. What follows comes from the same states as the rates above. The precursor's uptake is how often an empty site gains it for at least a second. Where the bound molecule stays that long, every collision is assumed to count, less any that a calculated saddle before that state turns back. Otherwise it's the collisions times the chance of its likeliest reaction that leaves its central atom there. It has a range where a product can fall back or carry that atom off, or where the whole molecule, if it ignored its neighbours, would fill most sites but leaves within a second, as the further step that uses that state up takes a second or no time. Where r²SCAN+rVV10 has a by-product leave within that second, its calculated exit is the further step, and gives no range. By our own criterion the inhibitor stays where a lone molecule takes the layer's form within 100 s at 100 Pa, and then can't return to the gas within a second. A form that loses an H to a metal, or an acidic one to a bare metallic nitride's N or a metal's adsorbed O (whose hop to the metal is assumed), stays instead unless it's over 0.2 eV uphill in free energy, with that H adsorbed or gone as H₂ at 0.1 Pa, and always where we lack the H's energy. The layer is then taken to be complete, unless heat removes one of its molecules, or takes one over the top of a scission on a metal (other than a β hydrogen's), within a second, which may only thin it, and the precursor then has no rate. Nor has it where a form that wouldn't last crosses such a top, or loses one of two fragments other than H, sooner than it returns to the gas. Otherwise, where no form stays the surface is taken to be clean, though a few molecules may still break there, and where only another form does, whose layer wasn't calculated, the precursor has no rate. A layer is full by our own cut-off on what a further molecule gains, and a missing molecule's site is as it was before the inhibitor came. Further bonds, cross-links and reactions of a molecule's leftover ligands are left out, and only a few sorts of loss were searched. A form that has given off a by-product is assumed not to return, though on a hydroxylated oxide it might, by taking a neighbouring OH's proton.", "the_inhibitor's_fate": {"Ru(0001)": {"r²SCAN+rVV10": ["thins or decomposes", "thins or decomposes", "thins or decomposes"], "rev-vdW-DF2": ["thins or decomposes", "thins or decomposes", "thins or decomposes"], "optB88-vdW": ["thins or decomposes", "thins or decomposes", "thins or decomposes"]}, "SiO₂": {"r²SCAN+rVV10": ["reacts too slowly to stay", "reacts too slowly to stay", "reacts too slowly to stay"], "rev-vdW-DF2": ["reacts too slowly to stay", "reacts too slowly to stay", "reacts too slowly to stay"], "optB88-vdW": ["reacts too slowly to stay", "reacts too slowly to stay", "reacts too slowly to stay"], "HSE06-D3(BJ)": ["reacts too slowly to stay", "reacts too slowly to stay", "reacts too slowly to stay"], "ωB97M-V": ["reacts too slowly to stay", "reacts too slowly to stay", "reacts too slowly to stay"]}}, "log10_of_the_precursor's_uptake_on_Ru(0001)_over_that_on_SiO₂": {"without the inhibitor": {"r²SCAN+rVV10": [1.0, 1.8, 2.2], "rev-vdW-DF2": [2.0, 2.5, 2.8], "optB88-vdW": [0.0, 0.4, 1.0], "spread": [2.0, 2.1, 1.8]}}, "at_400_C": {"the inhibitor": "By r²SCAN+rVV10, on Ru(0001) the inhibitor thins or decomposes, and on SiO₂ it reacts too slowly to stay. On Ru(0001) heat breaks up a better-held molecule of the layer in very roughly 10^-8 s (C₄H₉S* → C₄H₉* + S*, +0.2 eV), though its fragments may rejoin. What that leaves can differ from the calculated gap. On Ru(0001) H₂ removes a better-held molecule of the layer in very roughly 10^2 s (C₄H₉S* + H₂ → BuSH + H*, +1.6 eV), which may only thin it, as it's crowded. What that leaves can differ from the calculated gap.", "without the inhibitor": "By r²SCAN+rVV10, on Ru(0001) the precursor binds by 6.0 eV and stays, and is assumed to be taken up at every collision, which is an upper limit, as any barrier on its way in is left out. On SiO₂ the precursor is taken up by reacting (O–H* + MoCl₅ → O–MoCl₄* + HCl), at about 10^2 s⁻¹. On SiO₂ that reaction may have an easier way than the one that is given, so the rate may be too low. Its calculated uptake is at least tenfold faster on Ru(0001) by r²SCAN+rVV10 and rev-vdW-DF2, but within tenfold on the two by optB88-vdW. It's over 1 s⁻¹ on both by all 3 methods."}}, "run_times": {"about": "Measured hours of all the calculations that this pair draws on, most of which other records share. A card is a GPU.", "programs": ["dft", "dft", "PET-MAD-S 1.6.0", "dft-python", "simple-dftd3 1.7"], "r²SCAN+rVV10": {"core_hours": 2426.7}, "rev-vdW-DF2": {"core_hours": 247.65}, "optB88-vdW": {"core_hours": 311.86}, "HSE06-D3(BJ)": {"core_hours": 1.54, "card_hours": 0.15}, "ωB97M-V": {"core_hours": 0.53, "card_hours": 0.15}, "searches, and other runs": {"core_hours": 733.53, "card_hours": 0.26}}}